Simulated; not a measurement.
{"series": "dissociative adsorption, as the face changes (reaction: Mg(C₅H₅)₂(g) → MgC₅H₅* + C₅H₅*; crystal: GaN; cover of the other sites: none; at two bonded surface atoms (bare Ga and bare N))", "what_changes": "the face", "about": "These values are gathered from the members' own records, and the series may have further members that aren't given here. A pair of members is compared in the methods that have both. The methods disagree on it if two put it in opposite orders, each by more than any stated margin, and it's otherwise too close to tell if one is within that margin. Signs are counted likewise. A percentage is null where the mean size is within the margin. Agreement between methods doesn't show that they're right.", "quantities": [{"quantity": "the reaction energy, in eV", "methods_and_checks": ["Plane-wave PAW DFT on slabs in the DFT code, with no zero-point terms. A learned potential proposed the structures, r²SCAN+rVV10 converged them, and any other method is a single point on those. This sort of step missed our check against measurements. Against 3 measured activation energies of hydrides' and HCl's sticking on Si(001) and Ge(001), with zero-point terms added and the lowest of our mechanisms for each, r²SCAN+rVV10 was off by 0.33 eV on average (98% of their mean size), and too low in each. On the same structures the error was 0.26 eV (77%) in HSE06-D3(BJ), 0.21 eV (62%) in rev-vdW-DF2, 0.19 eV (57%) in RPBE. An apparent activation energy of sticking is only a rough measure of the saddle's energy from the gas. RPBE has no dispersion term, so can put a state that dispersion binds, as it does a large adsorbed molecule, far too high. The methods' agreement is therefore also counted without it."], "members": [{"member": "(10-10)", "note": "Its own record lists a doubt. Its path starts with a bond already parted, so its barrier may be only a later part's. In its lowest product a fragment is also bonded to a further atom of the surface, and other members may have missed such a form.", "r²SCAN+rVV10": -2.46, "HSE06-D3(BJ)": -2.77, "rev-vdW-DF2": -2.23, "RPBE": -0.51, "ωB97M-V": -2.51}, {"member": "(11-20)", "note": "Its own record lists a doubt. ", "r²SCAN+rVV10": -1.3, "HSE06-D3(BJ)": -1.67, "rev-vdW-DF2": -1.21, "RPBE": 0.5, "ωB97M-V": -1.46}], "agreement": {"margin": 0.03, "all methods but RPBE": {"on_each_member's_sign": {"agree": 2, "disagree": 0}, "on_each_pair's_order": {"agree": 1, "disagree": 0}}, "all methods": {"on_each_member's_sign": {"agree": 1, "disagree": 1}, "on_each_pair's_order": {"agree": 1, "disagree": 0}}, "HSE06-D3(BJ) against r²SCAN+rVV10": {"on_each_member's_sign": {"agree": 2, "disagree": 0}, "on_each_pair's_order": {"agree": 1, "disagree": 0}, "mean_difference": -0.34, "mean_absolute_difference_as_percent_of_the_mean_size": 18.1, "mean_absolute_difference_in_changes_between_members_as_percent_of_their_mean_size": 5.2}, "rev-vdW-DF2 against r²SCAN+rVV10": {"on_each_member's_sign": {"agree": 2, "disagree": 0}, "on_each_pair's_order": {"agree": 1, "disagree": 0}, "mean_difference": 0.16, "mean_absolute_difference_as_percent_of_the_mean_size": 8.5, "mean_absolute_difference_in_changes_between_members_as_percent_of_their_mean_size": 12.1}, "ωB97M-V against r²SCAN+rVV10": {"on_each_member's_sign": {"agree": 2, "disagree": 0}, "on_each_pair's_order": {"agree": 1, "disagree": 0}, "mean_difference": -0.105, "mean_absolute_difference_as_percent_of_the_mean_size": 5.6, "mean_absolute_difference_in_changes_between_members_as_percent_of_their_mean_size": 9.5}, "RPBE against r²SCAN+rVV10": {"on_each_member's_sign": {"agree": 1, "disagree": 1}, "on_each_pair's_order": {"agree": 1, "disagree": 0}, "mean_difference": 1.88, "mean_absolute_difference_as_percent_of_the_mean_size": 99.7, "mean_absolute_difference_in_changes_between_members_as_percent_of_their_mean_size": 12.9}}}]}